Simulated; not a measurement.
{"formula": "CsEu2F7", "space_group": "C2/m", "property": "electric field gradients and quadrupole couplings", "method": {"name": "r²SCAN", "program": "dft", "known_error": "In our tests on 74 crystals, none a known magnet or with a U, 83 quadrupole couplings lay typically 10% from the measured ones, but small ones can be far off, and in four salts with nearly degenerate d orbitals Fe's Mössbauer splittings were mostly 1.6 to 3 times too large."}, "notes": ["The gradients are for atoms at rest. Vzz is the tensor's principal value of largest size. A coupling is the size of eQVzz/h, for the isotope's tabulated quadrupole moment Q (Stone, IAEA, INDC(NDS)-0833, 2021). A site's number counts its element's sites in the structure's order.", "Spin–orbit coupling is left out, which can move the gradients at and beside Eu. In our tests it moved some heavy elements' by next to nothing, and Bi's in Bi₂Se₃ by over half.", "The gradients are those of the magnetic state, whose order, uneven filling of the orbitals or slight distortion can give a site a gradient or an asymmetry that the structure's symmetry forbids. Where it makes a site's atoms differ, the largest is given. An NQR line leaves out the hyperfine field of that order, which would split it.", "The remaining notes are on the crystal's structure and ground state.", "r²SCAN puts Eu's filled 4f levels too high, which narrows the gap of a compound of divalent Eu or closes it, and its volume can be 5% too small. It also binds trivalent Eu too weakly, by about 0.6 eV for each Eu atom beyond its usual error, in our test against measurement.", "Beside the open 4f shell of trivalent Ce, Eu or Yb, the gap in r²SCAN usually opens at the 4f levels, and was 4 to 8 times too narrow in our tests on five oxides.", "r²SCAN can choose the wrong magnetic order, or give one to a crystal that really has none."], "caution": "Some of these results are doubtful; see the notes after them.", "values": {"sites": {"Cs": {"Vzz_1e21_V_per_m2": -8.1, "asymmetry": 0.59, "Vzz_axis": "along b", "isotope": "133Cs", "quadrupole_coupling_size_MHz": 0.672, "highest_NQR_line_MHz": 0.139}, "Eu": {"Vzz_1e21_V_per_m2": null}, "F1": {"Vzz_1e21_V_per_m2": 3.53, "asymmetry": 0.72}, "F2": {"Vzz_1e21_V_per_m2": 3.77, "asymmetry": 0.26}, "F3": {"Vzz_1e21_V_per_m2": 3.79, "asymmetry": 0.53}, "F4": {"Vzz_1e21_V_per_m2": -1.81, "asymmetry": 0.84}, "F5": {"Vzz_1e21_V_per_m2": 1.85, "asymmetry": 0.44}}}, "structure": {"cell": {"a": 13.603, "b": 8.956, "c": 6.883, "beta": 117.2}, "sites": [["Cs", "4i", 0.2313, 0, 0.4654], ["Eu", "8j", 0.0947, 0.2498, 0.8073], ["F", "4g", 0, 0.2071, 0], ["F", "4i", 0.0919, 0, 0.7675], ["F", "4i", 0.3965, 0, 0.1928], ["F", "8j", 0.084, 0.2649, 0.4608], ["F", "8j", 0.2285, 0.2732, 0.1605]], "relaxed_in": "r²SCAN", "starting_structure": "a calculated one, made by putting other elements into a structure from the Materials Project or the Crystallography Open Database and relaxing it with the learned potential PET-OMat"}, "ground_state": {"method": "r²SCAN", "program": "dft", "energy_above_hull_meV_per_atom": null, "magnetic_order": "ferromagnetic", "kind_of_order_is_decided_in_this_method": false}, "notes_on_the_results": {"notes": ["In 10²¹ V/m², Vzz comes out as +6.06 (asymmetry 0.46) at Eu. That isn't given as a value, since the f shell isn't half full, and this calculation can't be relied on for which of its orbitals are filled.", "Where the asymmetry is near 1, Vzz's sign and axis say little.", "The remaining notes are on the crystal's structure and ground state.", "The crystal's relaxation began in space group Cmmm with 10 atoms in the primitive cell, and didn't keep that symmetry.", "Its Eu has a moment of about 6 μB, which marks it as trivalent, or nearly so. The real trivalent ion has no moment in its ground state, since its orbital moment, which is left out here, cancels its spin. r²SCAN also puts its one empty majority-spin 4f level at or just above the Fermi level, which closes any real gap or makes it far too narrow.", "The magnetic order is undecided, since the lowest states are too close to rank with confidence.", "The f electrons can settle in several states here, and a plain start needn't reach the lowest. So after a first relaxation and search of the magnetic orders, the DFT code searched for it, on coarse settings and with no symmetry imposed. The r²SCAN structure and order were then found again, starting from that search's orbitals. A lower state may still exist, as in a larger cell. The crystal isn't compared with competing phases, since their orbitals weren't searched in that way."]}, "run_times": {"this_property": ["r²SCAN single point with electric field gradients (20 atoms, 120 k-points, spin-polarised): 9.1 min on 4 vCPUs (Intel Xeon)."]}}